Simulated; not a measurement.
{"material": "amorphous SiO₂/largely crystalline HfO₂ with an oxide layer of 75% Nd and 25% Mo", "family": "dipole layers between amorphous silica and largely crystalline hafnia", "design": {"dopant": "Nd", "codopant": "Mo", "share": 25}, "added_cations_1e14_per_cm2": {"Mo": 1.81, "Nd": 5.44}, "method": "Learned potentials made this structure. NEP89 quenched the two films, and PET-MAD relaxed them, and then, with every mass set to 25 u, melted the middle of the stack at 5000 K, held it at 3200 K for 4.5 ps, cooled it to 1400 K in 9 ps and then to 100 K, and relaxed it. r²SCAN in our DFT code at 500 eV (PAW, Γ point, dipole correction) then relaxed it for up to 12 steps, towards 0.12 eV/Å. Atoms tagged 0 stayed where the potentials put them, and those tagged 2 moved as one body. The undoped stacks' and crystalline oxides' values were calculated beforehand in our DFT code, with the same PAW files. A threshold shift is the vacuum step of a blank, which is the same stack with a layer of HfO₂, less this stack's. The learned potential is poor for open 4f shells, so it melted La in place of Nd, and only the DFT relaxation tells the two apart. There Nd is trivalent, with its 4f electrons held in the core, so their levels are left out of the gap.", "check_against_measurements": "This method missed its check: for six elements, differences between mean shifts were 0.32 V off, where 0.25 was allowed and predicting no change gives 0.44. That supports a large change's direction, and not its size. The other quantities are unchecked. No measured shift was compared for Mo. No measured shift was compared for Nd.", "limits": "There is no silicon channel, gate metal or fixed charge, and the layer was put at the interface by hand. The potentials have no explicit long-range electrostatics. PET-MAD's energies favour large dipoles more than r²SCAN's do, so it probably exaggerates differences between layers. The slab's free faces can set its gap. The melt's height is fixed by an assumed volume for each oxide, which the added thickness mostly repeats.", "note": "This is one small glass. Its step scatters from glass to glass by 0.6 to 1.2 V, depending on the layer, so only the mean of many is a prediction. A state's shares are as our DFT code divides it among the atoms, and another division would give other shares.", "caution": "Some of these results are doubtful; see the notes after them.", "zero_of_the_shifts": "The blank only adds HfO₂ to HfO₂, which should shift nothing, yet its vacuum step lies 0.26 ± 0.05 V from that of the stack with no layer, for an unknown cause. So the zero of these shifts is unsure by about that much, and those from the blank were mostly more negative than the measured ones.", "threshold_shift_of_all_cells_V": {"mean": -0.444, "standard_error": 0.076, "cells": 126, "mean_from_the_stack_with_no_layer": -0.181}, "r2SCAN": {"vacuum_step_hafnia_less_silica_eV": -0.288, "slab_gap_eV": 2.511, "highest_filled_state_shares": {"O": 0.95, "Si": 0.01, "Hf": 0.0, "Nd": 0.04, "Mo": 0.0}, "lowest_empty_state_shares": {"O": 0.39, "Si": 0.0, "Hf": 0.01, "Nd": 0.03, "Mo": 0.57}, "threshold_shift_V": -0.767, "largest_force_left_eV_per_angstrom": 0.118, "dopants": {"Mo": {"effective_coordination_number": 4.39, "oxygen_bond_angstrom": 1.817, "share_of_its_oxygens_on_Si": 0.11, "share_of_its_oxygens_on_Hf": 0.33}, "Nd": {"effective_coordination_number": 4.79, "oxygen_bond_angstrom": 2.341, "share_of_its_oxygens_on_Si": 0.35, "share_of_its_oxygens_on_Hf": 0.3}}, "Si_O_Si_bridges": 44, "oxygens_on_one_Si": 7, "O_O_bonds": 0}, "structure_from_the_learned_potentials": {"cell_angstrom": [10.5, 10.5, 30.0], "elements": "O Si O O O Si Si Si Si O O Si O O Si O O Si O O O Si O O O O O Si Si Si O O O O O Si O Si O Si O O O Si Si O O O Si Si O O Si O Si O O O O O O Si O O Si O O O O O O Si Hf O O Hf O Hf O Hf O O Hf O Hf O O O O O Hf Hf Hf O O Hf O O O Hf O Hf O Hf O O O O Hf Hf Hf Hf O Hf O O O Hf O O O O O Hf O Hf O O O O Hf O O O O Hf O O O O O Hf O O O Nd Nd O Mo O Nd O Mo O Nd O O Nd O O O O O O Nd O O", "tags": "00010110100001111010110111100011010001011100000110011110100001100101011122221121112222111111222122112222111122111222211221212211111221112122221111111111111111111111111", "positions_angstrom": [[9.705, 2.914, 5.444], [5.353, 4.503, 6.855], [2.316, 9.972, 5.969], [6.005, 3.851, 10.795], [0.91, 6.389, 7.784], [9.235, 7.057, 12.293], [5.437, 0.161, 11.847], [0.956, 6.766, 6.185], [1.728, 7.351, 11.701], [6.154, 0.969, 8.05], [7.594, 1.298, 5.882], [10.492, 2.656, 8.594], [0.578, 3.699, 7.499], [7.673, 8.872, 10.102], [4.725, 2.81, 10.928], [1.571, 7.433, 10.084], [4.448, 9.899, 12.854], [9.18, 1.547, 6.22], [5.316, 10.194, 10.306], [6.654, 5.392, 6.475], [1.313, 4.332, 12.737], [2.95, 9.552, 13.534], [1.204, 1.643, 8.972], [2.135, 0.402, 13.772], [8.344, 6.316, 13.422], [5.318, 1.761, 12.034], [8.516, 2.891, 12.261], [7.882, 5.614, 7.481], [3.874, 9.891, 6.505], [2.011, 6.292, 8.97], [0.333, 6.855, 12.394], [6.361, 6.388, 10.061], [5.508, 2.968, 6.338], [2.88, 6.216, 11.969], [10.183, 0.298, 5.871], [0.75, 9.684, 6.434], [4.953, 0.424, 5.802], [7.721, 7.29, 9.758], [9.308, 1.839, 7.819], [2.32, 4.708, 11.568], [2.376, 10.198, 10.387], [3.536, 3.624, 11.571], [0.666, 5.363, 5.362], [6.073, 1.426, 6.484], [3.725, 6.947, 6.668], [9.153, 5.271, 6.636], [5.13, 4.514, 8.476], [2.019, 4.922, 9.896], [9.575, 2.08, 11.412], [10.303, 4.247, 6.177], [4.221, 5.457, 6.21], [9.92, 2.982, 10.069], [1.572, 0.101, 9.17], [9.972, 0.254, 14.29], [6.304, 4.838, 9.55], [3.804, 10.355, 8.069], [0.403, 1.705, 12.264], [2.442, 7.147, 5.732], [4.506, 8.368, 6.43], [0.769, 9.697, 8.067], [0.193, 8.203, 5.968], [8.219, 9.736, 11.395], [6.891, 10.11, 12.329], [7.91, 7.113, 8.131], [4.909, 0.551, 9.019], [2.151, 8.656, 12.488], [7.689, 4.542, 8.702], [4.363, 1.985, 9.596], [3.37, 6.848, 8.264], [8.96, 0.584, 10.934], [8.828, 6.632, 10.741], [0.68, 1.157, 13.772], [0.94, 6.552, 24.199], [0.931, 2.55, 22.631], [0.939, 5.075, 22.816], [4.438, 1.298, 24.212], [9.62, 3.643, 20.958], [0.946, 2.525, 20.513], [2.689, 5.401, 24.632], [1.012, 7.676, 20.381], [1.66, 1.566, 18.783], [6.252, 1.17, 20.832], [6.187, 3.961, 23.105], [6.189, 0.15, 24.638], [0.936, 1.295, 24.211], [7.935, 10.328, 22.817], [4.525, 1.003, 18.997], [2.708, 6.416, 20.807], [4.397, 9.026, 19.022], [7.252, 2.482, 14.944], [7.954, 7.475, 20.445], [4.444, 7.573, 20.475], [7.938, 6.551, 24.202], [4.434, 7.799, 22.624], [0.938, 10.33, 22.81], [9.488, 4.873, 18.907], [2.686, 2.592, 24.586], [7.933, 2.551, 22.626], [9.625, 8.923, 20.825], [9.487, 10.063, 19.044], [6.19, 7.841, 24.579], [7.937, 1.3, 24.21], [4.438, 10.326, 22.823], [2.688, 3.96, 23.11], [7.787, 6.197, 18.739], [6.183, 3.695, 20.94], [2.686, 3.741, 20.967], [7.768, 8.83, 18.954], [6.187, 9.213, 23.107], [9.687, 9.216, 23.096], [4.457, 2.387, 20.538], [2.703, 5.094, 19.289], [7.853, 3.632, 18.976], [4.438, 6.546, 24.207], [2.681, 7.844, 24.577], [9.68, 2.596, 24.588], [7.933, 7.801, 22.617], [2.816, 10.41, 19.468], [4.445, 6.256, 18.824], [9.689, 5.406, 24.63], [4.437, 5.075, 22.816], [2.097, 3.446, 16.838], [9.688, 7.846, 24.567], [6.122, 4.936, 19.255], [4.434, 2.547, 22.626], [2.686, 9.212, 23.102], [4.359, 3.784, 19.09], [0.366, 7.126, 15.52], [0.884, 4.087, 19.162], [6.161, 8.934, 20.977], [6.131, 10.246, 19.424], [9.689, 0.152, 24.627], [6.188, 5.4, 24.63], [9.793, 6.451, 20.266], [2.727, 1.194, 20.958], [8.01, 2.27, 20.456], [2.683, 0.149, 24.63], [2.213, 0.348, 16.627], [7.937, 5.078, 22.814], [0.94, 7.8, 22.613], [6.184, 2.592, 24.581], [9.686, 3.963, 23.111], [6.18, 6.404, 20.709], [7.395, 9.067, 15.355], [9.709, 5.16, 16.973], [0.941, 4.911, 15.056], [5.908, 8.213, 14.131], [1.059, 9.352, 19.088], [1.317, 1.858, 16.888], [2.733, 8.95, 20.973], [7.079, 3.965, 13.503], [3.048, 5.922, 16.294], [4.842, 5.932, 16.253], [9.832, 1.198, 20.3], [1.748, 8.308, 16.713], [7.789, 0.82, 18.778], [5.315, 5.761, 14.529], [8.711, 7.381, 16.536], [3.453, 8.718, 14.816], [9.789, 9.274, 17.197], [1.513, 6.743, 18.616], [5.85, 4.741, 17.079], [10.078, 1.691, 17.257], [8.99, 8.687, 12.339], [8.358, 0.733, 15.748], [0.868, 2.33, 14.93], [5.514, 7.524, 16.507]]}, "structure_after_r2SCAN": {"cell_angstrom": [10.5, 10.5, 30.0], "elements": "O Si O O O Si Si Si Si O O Si O O Si O O Si O O O Si O O O O O Si Si Si O O O O O Si O Si O Si O O O Si Si O O O Si Si O O Si O Si O O O O O O Si O O Si O O O O O O Si Hf O O Hf O Hf O Hf O O Hf O Hf O O O O O Hf Hf Hf O O Hf O O O Hf O Hf O Hf O O O O Hf Hf Hf Hf O Hf O O O Hf O O O O O Hf O Hf O O O O Hf O O O O Hf O O O O O Hf O O O Nd Nd O Mo O Nd O Mo O Nd O O Nd O O O O O O Nd O O", "tags": "00010110100001111010110111100011010001011100000110011110100001100101011122221121112222111111222122112222111122111222211221212211111221112122221111111111111111111111111", "positions_angstrom": [[9.705, 2.914, 5.444], [5.353, 4.503, 6.855], [2.316, 9.972, 5.969], [6.09, 3.781, 10.778], [0.91, 6.389, 7.784], [9.248, 7.054, 12.238], [5.546, 0.09, 11.782], [0.956, 6.766, 6.185], [1.694, 7.264, 11.677], [6.154, 0.969, 8.05], [7.594, 1.298, 5.882], [10.492, 2.656, 8.594], [0.578, 3.699, 7.499], [7.71, 8.869, 10.049], [4.801, 2.771, 10.947], [1.555, 7.41, 10.066], [4.579, 9.651, 12.638], [9.18, 1.547, 6.22], [5.413, 10.166, 10.237], [6.654, 5.392, 6.475], [1.317, 4.185, 12.562], [3.079, 9.432, 13.323], [1.204, 1.643, 8.972], [2.411, 0.386, 13.453], [8.338, 6.474, 13.456], [5.346, 1.672, 12.032], [8.652, 2.897, 12.328], [7.882, 5.614, 7.481], [3.874, 9.891, 6.505], [2.011, 6.292, 8.97], [0.306, 6.698, 12.279], [6.313, 6.385, 10.029], [5.508, 2.968, 6.338], [2.867, 6.156, 11.937], [10.183, 0.298, 5.871], [0.75, 9.684, 6.434], [4.953, 0.424, 5.802], [7.685, 7.28, 9.745], [9.308, 1.839, 7.819], [2.364, 4.646, 11.48], [2.42, 10.174, 10.353], [3.637, 3.638, 11.551], [0.666, 5.363, 5.362], [6.073, 1.426, 6.484], [3.725, 6.947, 6.668], [9.153, 5.271, 6.636], [5.13, 4.514, 8.476], [2.068, 4.889, 9.828], [9.625, 2.104, 11.366], [10.303, 4.247, 6.177], [4.221, 5.457, 6.21], [9.903, 3.041, 10.034], [1.567, 0.099, 9.177], [10.242, -0.002, 13.928], [6.308, 4.815, 9.558], [3.804, 10.355, 8.069], [0.539, 1.64, 12.014], [2.442, 7.147, 5.732], [4.506, 8.368, 6.43], [0.769, 9.697, 8.067], [0.193, 8.203, 5.968], [8.309, 9.744, 11.31], [7.0, 10.066, 12.284], [7.91, 7.113, 8.131], [4.909, 0.551, 9.019], [2.058, 8.603, 12.425], [7.689, 4.542, 8.702], [4.37, 1.965, 9.619], [3.37, 6.848, 8.264], [8.964, 0.633, 10.846], [8.735, 6.569, 10.747], [0.879, 0.994, 13.463], [1.433, 6.239, 23.608], [1.425, 2.237, 22.04], [1.433, 4.762, 22.225], [4.931, 0.985, 23.621], [10.09, 3.359, 20.364], [1.405, 2.23, 19.96], [3.182, 5.089, 24.041], [1.469, 7.38, 19.829], [2.164, 1.292, 18.308], [6.737, 0.856, 20.251], [6.68, 3.648, 22.514], [6.683, -0.163, 24.047], [1.429, 0.982, 23.62], [8.429, 10.016, 22.226], [5.002, 0.709, 18.42], [3.211, 6.096, 20.179], [4.882, 8.719, 18.479], [7.391, 2.1, 14.946], [8.43, 7.203, 19.869], [4.922, 7.263, 19.897], [8.431, 6.238, 23.611], [4.928, 7.486, 22.033], [1.431, 10.017, 22.219], [9.956, 4.601, 18.38], [3.18, 2.279, 23.995], [8.426, 2.238, 22.035], [10.131, 8.633, 20.253], [9.992, 9.797, 18.455], [6.683, 7.528, 23.988], [8.43, 0.987, 23.619], [4.932, 10.013, 22.232], [3.181, 3.647, 22.519], [8.301, 5.942, 18.154], [6.678, 3.384, 20.336], [3.174, 3.43, 20.354], [8.256, 8.574, 18.409], [6.681, 8.9, 22.516], [10.18, 8.903, 22.505], [4.94, 2.088, 19.942], [3.154, 4.762, 18.678], [8.335, 3.353, 18.401], [4.932, 6.233, 23.616], [3.175, 7.531, 23.986], [10.173, 2.283, 23.997], [8.427, 7.488, 22.026], [3.311, 10.106, 18.923], [4.903, 5.962, 18.14], [10.182, 5.093, 24.039], [4.93, 4.762, 22.226], [2.599, 3.049, 16.386], [10.181, 7.534, 23.976], [6.639, 4.622, 18.634], [4.928, 2.234, 22.036], [3.18, 8.899, 22.511], [4.862, 3.507, 18.482], [0.654, 6.781, 15.07], [1.343, 3.783, 18.587], [6.649, 8.616, 20.397], [6.614, 9.942, 18.845], [10.182, -0.161, 24.036], [6.681, 5.087, 24.039], [10.254, 6.154, 19.765], [3.247, 0.871, 20.42], [8.474, 1.97, 19.874], [3.176, -0.164, 24.04], [2.702, 0.008, 16.207], [8.43, 4.766, 22.223], [1.433, 7.488, 22.022], [6.678, 2.279, 23.99], [10.179, 3.65, 22.52], [6.642, 6.09, 20.068], [7.679, 8.893, 15.13], [10.073, 4.728, 16.414], [1.332, 4.599, 14.865], [6.083, 8.098, 13.935], [1.551, 9.059, 18.525], [1.769, 1.474, 16.44], [3.214, 8.627, 20.395], [7.297, 3.809, 13.8], [3.349, 5.613, 15.948], [5.143, 5.824, 15.982], [10.295, 0.908, 19.766], [1.995, 8.0, 16.284], [8.248, 0.545, 18.172], [5.55, 5.716, 14.206], [9.066, 7.086, 15.947], [3.586, 8.543, 14.56], [10.251, 8.876, 16.671], [1.882, 6.41, 18.075], [6.441, 4.64, 16.443], [10.566, 1.056, 16.953], [9.151, 8.692, 12.175], [8.697, 0.41, 15.508], [1.005, 2.117, 14.676], [5.666, 7.481, 16.146]]}, "notes_on_the_results": {"known_limit": "Where our DFT code holds a lanthanide's 4f shell in the core, it uses pslibrary's PAW files with an added f projector. That projector was set by agreement with VASP, so a repeat in VASP isn't wholly independent. "}, "run_times": ["melt and quench of 2 cells with the learned potential PET-MAD, 64 runs (167 atoms): 3,159 to 6,174 s each on 4 vCPUs (AMD EPYC).", "r²SCAN relaxation in our DFT code, 128 runs (167 atoms): 173 to 892 s each on 16 vCPUs (AMD EPYC, Intel Xeon).", "HSE06 single point in our DFT code, 4 runs (167 atoms): 528 to 905 s each on 16 vCPUs (AMD EPYC)."]}